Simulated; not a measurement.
{"formula": "K2MgZrSe4", "space_group": "P2/m", "property": "spin–orbit splittings at the band edges", "method": {"name": "r²SCAN with spin–orbit coupling", "program": "dft", "known_error": "In our tests on 11 semiconductors with no atom heavier than tellurium, r²SCAN's split-off energies were typically 5% under the measured ones (in Carrier and Wei, arXiv:cond-mat/0403409), while its gaps are usually too narrow, and its spin splittings have had only one test against measurement (Sakano et al., arXiv:1205.3005)."}, "notes": ["The bands, and so the gap, were made self-consistent with spin–orbit coupling, with no atom moved.", "The crystal has an inversion, which with time reversal keeps every level twofold, so no band's spins are split.", "The remaining notes are on the crystal's structure and ground state.", "The gap in r²SCAN+rVV10 is typically 20 to 30% too narrow, by our tests."], "caution": "Some of these results are doubtful; see the notes after them.", "structure": {"cell": {"a": 6.924, "b": 3.983, "c": 7.846, "beta": 107.21}, "sites": [["K", "1a", 0, 0, 0], ["K", "1e", 0.5, 0.5, 0], ["Mg", "1f", 0, 0.5, 0.5], ["Zr", "1g", 0.5, 0, 0.5], ["Se", "2m", 0.2379, 0, 0.6943], ["Se", "2n", 0.2732, 0.5, 0.2991]], "relaxed_in": "r²SCAN+rVV10", "starting_structure": "a calculated one from the Alexandria database"}, "values": {"r²SCAN_gap_without_the_coupling_eV": 1.14, "r²SCAN_gap_with_the_coupling_eV": 1.01, "valence_top_at": "Γ", "conduction_bottom_at": "Γ", "valence_spin_splitting_meV": 0, "valence_spin_splitting_coefficient_α_eV_Å": 0, "conduction_spin_splitting_meV": 0, "conduction_spin_splitting_coefficient_α_eV_Å": 0}, "ground_state": {"method": "r²SCAN+rVV10", "program": "dft", "energy_above_hull_meV_per_atom": 0, "magnetic_order": "none"}, "notes_on_the_results": {"notes": ["Without the coupling, the valence edge at Γ has three levels within 409 meV. With it, the second pair of levels there lies 185 meV lower than the first, and the third 638 meV lower. The closest fit to one threefold level has a split-off energy of 400 meV. That doesn't count as a value, since levels so far apart may be unrelated, and fit by chance.", "Without the coupling, the conduction edge isn't a threefold level that lies clear of the other bands, so it gets no split-off energy."]}, "run_times": {"this_property": ["r²SCAN single point, 2 runs (8 atoms): 9 s (48 k-points) and 21 s (200 k-points) on 4 vCPUs (Intel Xeon).", "r²SCAN single point with band energies, 2 runs (8 atoms, 48 k-points): 17 s (bands at 116 k-points) and 17 s (bands at 25 k-points) on 4 vCPUs (Intel Xeon).", "r²SCAN+SOC single point with band energies (8 atoms, 48 k-points, with a search for the band edges over many further k-points): 10 s on 16 vCPUs (Intel Xeon).", "Together these used 6.9 vCPU-minutes."]}}